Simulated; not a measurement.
{"formula": "Sc2RhIrIn4", "space_group": "Amm2", "property": "relaxed structure and formation energy", "method": {"name": "r²SCAN", "program": "dft", "known_error": "On alloys and other crystals with few anions or none in our tests, it missed measured formation enthalpies by 0.05 eV per atom and volumes by 1.5% on average. Its competing phases and elements may have used any of our builds. Put on one zero, their energies agreed within 0.13 meV per atom in nine of ten, but about one magnetic run in fifty ended in another state."}, "notes": ["The values with spin–orbit coupling rest on a further run, with no atom moved. All the others leave it out.", "The hull is built from a list of measured and predicted phases of these elements, in the same method. Most of those were relaxed by a learned potential and then loosely by DFT, which in a few left the potential's cell as it was.", "In our tests the cohesive energies of 22 transition metals missed by 0.4 eV per atom on average, and a compound carries its elements' errors in proportion.", "The states at the Fermi level are averaged over about 0.1 eV.", "A label such as Sc1 counts that element's sites, in the structure's order.", "The formation energy is relative to hcp Sc (ferromagnetic in r²SCAN, unlike the real metal; the moments lower that metal by about 40 meV per Sc atom), fcc Rh, fcc Ir and tetragonal In.", "Our list of phases has no other structure of this formula, so none was compared."], "caution": "Some of these results are doubtful; see the notes after them.", "structure": {"cell": {"a": 8.626, "b": 3.778, "c": 9.983}, "sites": [["Sc", "2a", 0, 0, 0], ["Sc", "2b", 0.5, 0, 0.1436], ["Rh", "2a", 0, 0, 0.307], ["Ir", "2b", 0.5, 0, 0.8348], ["In", "4c", 0.2029, 0, 0.7109], ["In", "4c", 0.2949, 0, 0.4316]], "relaxed_in": "r²SCAN", "before_relaxation": {"source": "a calculated one from the Open Quantum Materials Database", "space_group": "Amm2", "cell": {"a": 7.402, "b": 4.407, "c": 10.019}, "sites": [["Sc", "2a", 0, 0, 0], ["Sc", "2b", 0.5, 0, 0.1404], ["Rh", "2a", 0, 0, 0.2702], ["Ir", "2b", 0.5, 0, 0.8656], ["In", "4c", 0.2024, 0, 0.7082], ["In", "4c", 0.2943, 0, 0.4292]]}}, "values": {"formation_energy_eV_per_atom": -0.604, "energy_above_hull_meV_per_atom": 57, "cohesive_energy_eV_per_atom": 4.38, "band_gap_eV": 0.0, "states_at_fermi_level_per_eV_per_atom": 0.48, "unenhanced_sommerfeld_coefficient_mJ_per_K2_per_mol_of_atoms": 1.14, "density_g_per_cm3": 8.62, "volume_Å3_per_atom": 20.34, "magnetic_order": "none", "formation_energy_with_spin_orbit_eV_per_atom": -0.601, "band_gap_with_spin_orbit_eV": 0.0, "states_at_fermi_level_with_spin_orbit_per_eV_per_atom": 0.46, "dimensions_of_bonding": 3, "is_polar": true, "nearest_neighbours_Å": {"Sc–Ir": 2.69, "Sc–Rh": 2.7, "Rh–In": 2.75, "Ir–In": 2.76}, "neighbours": {"Sc1": "3 Rh (2 at 2.70 and 1 at 3.06 Å, the nearest two 89° apart) and 10 In (4 at 3.24, 4 at 3.33 and 2 at 3.37 Å)", "Sc2": "3 Ir (2 at 2.69 and 1 at 3.08 Å, the nearest two 89° apart) and 10 In (4 at 3.25, 4 at 3.34 and 2 at 3.38 Å)", "Rh": "3 Sc (2 at 2.70 and 1 at 3.06 Å) and 6 In (4 at 2.75 and 2 at 2.83 Å)", "Ir": "3 Sc (2 at 2.69 and 1 at 3.08 Å) and 6 In (4 at 2.76 and 2 at 2.85 Å)", "In1": "2 Rh at 2.75 Å, 1 Ir at 2.85 Å, 3 In (1 at 2.90 and 2 at 3.01 Å) and 5 Sc (2 at 3.25, 2 at 3.33 and 1 at 3.37 Å)", "In2": "2 Ir at 2.76 Å, 1 Rh at 2.83 Å, 3 In (1 at 2.90 and 2 at 3.01 Å) and 5 Sc (2 at 3.24, 2 at 3.34 and 1 at 3.38 Å)"}, "shortest_distances_of_other_pairs_Å": {"Sc–Sc": 3.78, "Rh–Rh": 3.78, "Ir–Ir": 3.78}, "lowest_mixture_of_other_formulas": [{"formula": "ScRhIn5", "space_group": "P4/mmm", "share_of_atoms": 0.642, "formation_energy_eV_per_atom": -0.459, "structure_is_by_analogy": true}, {"formula": "ScIr", "space_group": "Pm-3m", "share_of_atoms": 0.25, "formation_energy_eV_per_atom": -1.122, "structure_is_from": "the Materials Project"}, {"formula": "Sc3Rh2In4", "space_group": "P-6", "share_of_atoms": 0.075, "formation_energy_eV_per_atom": -0.726, "structure_is_by_analogy": true}, {"formula": "ScRh2In", "space_group": "Fm-3m", "share_of_atoms": 0.033, "formation_energy_eV_per_atom": -0.926, "structure_is_from": "the Materials Project"}], "energy_above_that_mixture_meV_per_atom": 57}, "notes_on_the_results": {"notes": ["DFT reaches this structure both by itself and after a learned potential has taken the relaxation's first steps. No distortion of lower symmetry was looked for, except any that an order of spins or orbitals brings, so the crystal may be unstable against one.", "The crystal's relaxation moved far from the starting structure.", "No lower state came from starting with parallel or opposed spins."]}, "run_times": {"relaxation_and_ground_state": ["The learned potential PET-MAD, first guess at the structure, which DFT may not use (8 atoms): 12 s on 4 vCPUs (Intel Xeon).", "r²SCAN single point, 8 runs (8 atoms): from 13 s (192 k-points, light settings) to 31 s (600 k-points) on 4 vCPUs (Intel Xeon), summing to 3.3 min.", "r²SCAN single point, 4 runs (16 atoms, 96 k-points, spin-polarised, light settings): 12 to 32 s each on 16 vCPUs, summing to 81 s.", "r²SCAN relaxation, 2 runs (8 atoms): 16 s (600 k-points, 4 steps) and 26 s (240 k-points, 6 steps) on 16 vCPUs.", "r²SCAN relaxation, 2 runs (8 atoms): 38 s (120 k-points, 6 steps) and 52 s (96 k-points, 11 steps) on 4 vCPUs (Intel Xeon).", "r²SCAN single point with band energies (8 atoms, 288 k-points, bands at 238 k-points): 23 s on 16 vCPUs (Intel Xeon).", "r²SCAN single point with density of states (8 atoms, 108 k-points, 864-point k-mesh for the density of states): 30 s on 4 vCPUs (Intel Xeon).", "r²SCAN+SOC single point with density of states (8 atoms, 108 k-points, 864-point k-mesh for the density of states): 57 s on 16 vCPUs (Intel Xeon).", "Together these used 76 vCPU-minutes."]}}